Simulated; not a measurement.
{"formula": "CdZn3O4", "space_group": "P3m1", "property": "infrared spectrum", "method": {"name": "r²SCAN, from the harmonic vibrations at Γ and the Born charges", "program": "dft", "known_error": "In our tests of r²SCAN on 200 measured infrared and Raman lines of 41 crystals, half of the frequencies were within 1.6% and nine in ten within 7%, soft ones worst, but no intensity was compared with a measurement."}, "notes": ["By symmetry, the optical modes are 7A1 + 7E, seen in both Raman and infrared spectra.", "Only a few kinds of bond are examined in naming a mode's motion, so it may also stretch others.", "The lines are at their harmonic, transverse frequencies. Stability away from Γ wasn't calculated. Intensities are areas, averaged over directions and for a mole of the formula as it's written. A relative one has the largest as 100. Brackets give the direction of the field that is absorbed. Only the main shares of the kinetic energy are given.", "The remaining notes are on the crystal's structure and ground state.", "The gap of an oxide of Zn, Cd, In or tetravalent Sn in r²SCAN is often half the real one."], "caution": "The crystal's structure or ground state is in some doubt; see the notes after the results.", "structure": {"cell": {"a": 3.299, "c": 10.877}, "sites": [["Cd", "1a", 0, 0, 0], ["Zn", "1a", 0, 0, 0.4951], ["Zn", "1b", "1/3", "2/3", 0.2587], ["Zn", "1b", "1/3", "2/3", 0.7311], ["O", "1a", 0, 0, 0.2029], ["O", "1a", 0, 0, 0.6755], ["O", "1b", "1/3", "2/3", 0.4393], ["O", "1b", "1/3", "2/3", 0.9098]], "relaxed_in": "r²SCAN", "starting_structure": "a calculated one from the Materials Project"}, "values": {"infrared_active_lines": 14, "strongest_line_cm-1": 360, "its_intensity_km_per_mol": 2455, "total_intensity_km_per_mol": 4252, "highest_polar_longitudinal_frequency_cm-1": 581, "lines": [{"frequency_cm-1": 44, "symmetry": "E (⊥ c)", "relative_intensity": 0, "raman_active": true, "kinetic_energy": "Cd 50%, Zn 36%"}, {"frequency_cm-1": 65, "symmetry": "E (⊥ c)", "relative_intensity": 0, "raman_active": true, "kinetic_energy": "Zn 77%, O 16%"}, {"frequency_cm-1": 86, "symmetry": "E (⊥ c)", "relative_intensity": 0, "raman_active": true, "kinetic_energy": "Zn 85%"}, {"frequency_cm-1": 161, "symmetry": "A1 (∥ c)", "relative_intensity": 0, "raman_active": true, "kinetic_energy": "Cd 49%, Zn 41%"}, {"frequency_cm-1": 184, "symmetry": "A1 (∥ c)", "relative_intensity": 0, "raman_active": true, "kinetic_energy": "Zn 85%"}, {"frequency_cm-1": 249, "symmetry": "A1 (∥ c)", "relative_intensity": 0, "raman_active": true, "kinetic_energy": "Zn 85%"}, {"frequency_cm-1": 360, "symmetry": "E (⊥ c)", "relative_intensity": 100, "raman_active": true, "kinetic_energy": "O 81%, Zn 19%", "motion": "stretches Zn–O"}, {"frequency_cm-1": 374, "symmetry": "E (⊥ c)", "relative_intensity": 4, "raman_active": true, "kinetic_energy": "O 83%, Zn 16%", "motion": "stretches Zn–O"}, {"frequency_cm-1": 385, "symmetry": "A1 (∥ c)", "relative_intensity": 57, "raman_active": true, "kinetic_energy": "O 82%", "motion": "stretches Zn–O"}, {"frequency_cm-1": 386, "symmetry": "E (⊥ c)", "relative_intensity": 2, "raman_active": true, "kinetic_energy": "O 86%", "motion": "stretches Zn–O"}, {"frequency_cm-1": 404, "symmetry": "E (⊥ c)", "relative_intensity": 5, "raman_active": true, "kinetic_energy": "O 89%"}, {"frequency_cm-1": 516, "symmetry": "A1 (∥ c)", "relative_intensity": 4, "raman_active": true, "kinetic_energy": "O 92%"}, {"frequency_cm-1": 552, "symmetry": "A1 (∥ c)", "relative_intensity": 0, "raman_active": true, "kinetic_energy": "O 92%", "motion": "stretches Zn–O"}, {"frequency_cm-1": 578, "symmetry": "A1 (∥ c)", "relative_intensity": 0, "raman_active": true, "kinetic_energy": "O 92%", "motion": "stretches Zn–O"}]}, "ground_state": {"method": "r²SCAN", "program": "dft", "energy_above_hull_meV_per_atom": 56, "magnetic_order": "none"}, "notes_on_the_results": {"notes": ["The Born charges, as means over directions and each element's atoms, are 2.15 for Cd, 2.19 for Zn and −2.18 for O.", "The remaining notes are on the crystal's structure and ground state.", "Another structure of this formula, one from Alexandria in space group Pmn2_1, lies 31 meV per atom below the crystal."]}, "run_times": {"this_property": ["r²SCAN DFPT Γ-point phonons, permittivity and Born charges with their ground state (8 atoms, 484 k-points, 2,800-point k-mesh for the density and further k-points of its own for the field's response): 2.8 min on 16 vCPUs (AMD EPYC)."]}}